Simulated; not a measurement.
{"formula": "Hf3NiAl3Ge2", "space_group": "P-62m", "property": "orbital make-up of the electronic states", "method": {"name": "r²SCAN, with Löwdin's projections of the states", "program": "our DFT code", "known_error": "In our tests on 61 crystals, our DFT code and VASP agreed within 0.05 eV on a centre and 1 point on a share nine times in ten, but another choice of orbitals often changes a share by 10 to 60% of itself, and typically moves a centre by 0.1 eV, or by 0.3 for an early metal's d and 0.7 for a metal's p."}, "notes": ["Our DFT code projects the states on free atoms' orbitals, made orthogonal by Löwdin's method, and our own script averages over energy, so counts and shares are approximate.", "A shell's centre is the mean energy of the middle 80% of its filled states, over all its element's atoms, and its marks are the means around their 10% and 90% points. Its count includes its share of the bonds, so a formally empty shell has one too.", "Energies are from the Fermi level, and states are counted down to −12 eV, or −17 for Hf 5d, Al 3p, Ge 4s and Ge 4p. A shell may have gaps between its marks, so its centre is a mean and needn't be a level. Weight in a distant band can pull a mark far out, and the centre too.", "Densities of states are of both spins, and are converged to about 5%, except beside narrow peaks and in dips. Those at the Fermi level are averaged over about 0.1 eV, so beside a steep edge they take in its tail.", "The rest of the states lies in shells that aren't named, such as most elements' outer s, or in no orbital, as between the atoms. Most metals' empty p shells aren't projected on, so their neighbours' counts and shares take in part of that weight.", "These states are calculated without spin–orbit coupling, which would split Hf 5d."], "values": {"filled_shells": {"Hf 5d": {"electrons_per_atom": 3.2, "centre_eV": -2.69, "lower_mark_eV": -7.0, "upper_mark_eV": -0.3}, "Ni 3d": {"electrons_per_atom": 8.9, "centre_eV": -2.66, "lower_mark_eV": -3.8, "upper_mark_eV": -1.2}, "Al 3p": {"electrons_per_atom": 2.2, "centre_eV": -4.15, "lower_mark_eV": -9.1, "upper_mark_eV": -1.0}, "Ge 4s": {"electrons_per_atom": 1.2, "centre_eV": -9.82, "lower_mark_eV": -11.4, "upper_mark_eV": -5.3}, "Ge 4p": {"electrons_per_atom": 3.0, "centre_eV": -3.87, "lower_mark_eV": -6.8, "upper_mark_eV": -1.7}}, "states_at_the_fermi_level_per_eV_per_atom": 0.4, "mean_states_per_eV_per_atom_in_ranges_from_the_fermi_level": {"−1.5 to 0 eV": 0.41, "−0.3 to 0 eV": 0.76, "0 to 0.3 eV": 0.32, "0 to 1.5 eV": 0.41}, "shares_at_the_fermi_level_percent": {"Hf 5d": 64, "Ni 3d": 12, "Al 3p": 10, "Ge 4p": 5, "the rest": 9}, "states_at_the_fermi_level_per_eV_per_atom_of_its_element": {"Hf 5d": 0.77, "Ni 3d": 0.44, "Al 3p": 0.12, "Ge 4s": 0.008, "Ge 4p": 0.082}}, "structure": {"cell": {"a": 6.706, "c": 3.8}, "sites": [["Hf", "3f", 0.3915, 0, 0], ["Ni", "1a", 0, 0, 0], ["Al", "3g", 0.765, 0, 0.5], ["Ge", "2d", "1/3", "2/3", 0.5]], "relaxed_in": "r²SCAN", "starting_structure": "a calculated one from the Alexandria database"}, "ground_state": {"method": "r²SCAN", "program": "our DFT code", "energy_above_hull_meV_per_atom": 38, "magnetic_order": "none"}, "notes_on_the_results": {"notes": ["Within 1.5 eV of the Fermi level the density of states, per eV and atom and averaged over about 0.1 eV, is highest (0.89) at −0.20 eV. It stays above half of that from −0.53 to −0.03 eV. Within 1.5 eV of the Fermi level it is lowest (0.18) at +0.35 eV."]}, "run_times": {"this_property": ["Our DFT code, r²SCAN single point with density of states (9 atoms, 324 k-points, 2,448-point k-mesh for the density of states): 23 s on 16 vCPUs (AMD EPYC)."]}}